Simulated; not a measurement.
{"formula": "Sr3Pd2Au2Si4", "space_group": "Immm", "property": "optical response and colour of a metal", "method": {"name": "r²SCAN", "program": "dft", "known_error": "In our tests on 21 metals, its reflectance near 633 nm missed the measured one by 4 percentage points in the median, but by 19 to 28 in copper, TiN and AuAl₂, and in an earlier test by 38 in VN."}, "notes": ["The spectrum is that of independent particles, without local fields or spin–orbit coupling. The free electrons' damping isn't calculated, but taken as 0.1 eV. The transitions between bands are smeared by 0.1 eV, and their lifetimes, which would smooth peaks and dips, are left out.", "A reflectance is a flat surface's at normal incidence, and the colour is that of its mirror reflection in daylight. They and ε are means over polarisations. The film is free-standing and has that mean ε, and the sunlight is AM1.5G. The sphere is far smaller than the wavelength, and a value for a range is a mean over photon energy.", "The lowest plasmon is taken as the first energy at which ε₁ rises through zero with an ε₂ under 2, or under 5 if that zero is sharp. The strongest peak of energy loss can lie far higher. Over 8 eV ε₁ often grazes zero, so the plasmon can be many eV wide, and another zero could have counted. Its energy hasn't been tested against measurement."], "values": {"unscreened_plasma_energy_of_free_electrons_eV": 3.84, "least_unscreened_plasma_energy_over_polarisations_eV": 2.24, "polarisation_of_plasmon_and_onset": "along a", "lowest_plasmon_eV": 13.29, "interband_onset_eV": null, "reflectance_percent": {"450 nm": 41, "550 nm": 50, "633 nm": 52, "650 nm": 52}, "permittivity_at_633_nm": {"ε1": -6.0, "ε2": 9.8}, "interband_ε2": {"0.5 eV": 38, "0.75 eV": 29, "1 eV": 22, "1.25 eV": 26, "1.5 eV": 23, "2 eV": 9.4, "3 eV": 6.1, "5 eV": 8.1}, "plasmonic_quality_−ε1/ε2_at_633_nm": 0.61, "colour_CIELAB": {"L*": 76, "a*": -1, "b*": 9, "C*": 9}, "sunlight_absorbed_by_an_opaque_piece_percent": 44, "daylight_through_a_10_nm_film_percent": 47, "width_of_hyperbolic_range_eV": 0.15, "absorption_of_a_small_sphere_in_water_um2_per_um3": {"400 to 700 nm": 28, "700 to 1350 nm": 9.6}, "mean_interband_ε2_from_800_to_2500_nm": 27}, "structure": {"cell": {"a": 4.364, "b": 4.461, "c": 24.333}, "sites": [["Sr", "2a", 0, 0, 0], ["Sr", "4j", 0.5, 0, 0.1479], ["Pd", "4i", 0, 0, 0.2487], ["Au", "4j", 0.5, 0, 0.3999], ["Si", "4i", 0, 0, 0.4515], ["Si", "4j", 0.5, 0, 0.2962]], "relaxed_in": "r²SCAN", "starting_structure": "a calculated one from the Open Quantum Materials Database"}, "ground_state": {"method": "r²SCAN", "program": "dft", "energy_above_hull_meV_per_atom": 0, "magnetic_order": "none"}, "notes_on_the_results": {"notes": ["The free electrons' plasma energy is 3.84 eV (4.6 along a, 4.3 along b and 2.2 along c). The plasmon is given for light polarised along a, where the crystal conducts best. That polarisation's ε₁ first rises through zero at 1.27 eV, but with an ε₂ of 19 that is too damped to count as a plasmon. The lowest zero that is sharp, or has little loss, is the plasmon at 13.29 eV. By axis, the lowest plasmons are: none under 8 eV (a zero at 1.27 eV is too damped) along a, none under 8 eV (a zero at 1.67 eV is too damped) along b and 3.17 eV (a zero at 0.18 eV is too damped) along c.", "Up to 8 eV, the mean ε₂ of the transitions between bands has a local peak of 8.2 at 5.0 eV. For light polarised along a, the ε₂ of the transitions between bands is already over 1 at 0.3 eV, the lowest energy that is looked at, so no onset is given. A clear window, in which it stays under 1 just above the plasmon, is looked for only where the plasmon lies under 5 eV.", "At 633 nm, by axis, ε is −6.1 + 13i along a, 3.1 + 4.6i along b and −15 + 12i along c. Depending on the polarisation, it reflects 58% along a, 22% along b and 75% along c, a contrast of 53 points.", "Between 0.5 and 5 eV, a small sphere of it in water absorbs with its most prominent peak at 2.96 eV, where its cross-section for each volume is 49 μm² per μm³ and ε is −2.2 + 3.1i for the polarisation that absorbs most. The sphere's plasmon needs ε₁ near −3.5 and a small ε₂.", "From 2.63 eV to 2.78 eV the crystal is hyperbolic: ε₁ is negative for one polarisation and positive for another, and in both larger in size than ε₂. The loss matters least at 2.71 eV, where ε is −0.63 + 7.4i along a, 6.0 + 5.3i along b and −4.3 + 3.7i along c. Its lower end is set by the positive ε₁, and just beyond it ε is 4.9 + 4.9i along b. Its upper end is set by the negative ε₁, and just beyond it ε is −3.6 + 3.7i along c."]}, "run_times": {"this_property": ["r²SCAN single point with independent-particle optics (11 atoms, 240 k-points, 157 bands, k·p interpolation between the k-points): 2.9 min on 4 vCPUs (AMD EPYC)."]}}